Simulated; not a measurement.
{"formula": "KSn2MoF8", "space_group": "P-1", "property": "effective masses", "method": {"name": "r²SCAN+U without spin–orbit coupling or phonons, as the bare bands' conductivity masses, averaged over each edge's carriers at 300 K", "program": "The DFT code and BoltzTraP2 26.3.1", "known_error": "We have no test on magnets, whose masses depend strongly on the functional and the U."}, "notes": ["A carrier's mass is the harmonic mean over directions.", "The distance to the next band is the least at one k-point, among the states within 0.1 eV of the edge.", "A density-of-states mass is that of one band with both spins which would hold as many carriers.", "Spin–orbit coupling on its heavy atoms can change the masses markedly.", "The moments are held in their order, which a real crystal may have lost at 300 K. Another order, even of nearly the same energy, can halve or double a heavy mass.", "These masses can depend strongly on the U, and with the same U two codes differed by a quarter in one of our tests. Real carriers in such a crystal may hop as small polarons, which are left out.", "Coordinates of k are in the reciprocal axes of the conventional cell.", "The remaining notes are on the crystal's structure and ground state.", "The gap in r²SCAN+U may be too narrow, but a U on Mo or W can also open a gap in a crystal that is really a metal.", "r²SCAN+U can choose the wrong magnetic order, or give one to a crystal that really has none."], "caution": "The crystal's structure or ground state is in some doubt; see the notes after the results.", "structure": {"cell": {"a": 4.985, "b": 5.5, "c": 7.27, "alpha": 93.82, "beta": 86.62, "gamma": 86.28}, "sites": [["K", "1a", 0, 0, 0], ["Sn", "2i", 0.5, 0.5283, 0.736], ["Mo", "1b", 0, 0, 0.5], ["F", "2i", 0.1533, 0.7521, 0.2821], ["F", "2i", 0.311, 0.9356, 0.6684], ["F", "2i", 0.159, 0.2781, 0.3583], ["F", "2i", 0.4039, 0.2934, 0.0209]], "relaxed_in": "r²SCAN+U (U = 2.7 eV on Mo)", "starting_structure": "a calculated one from the Alexandria database"}, "values": {"electron_mass_mₑ": 0.92, "electron_masses_by_direction_mₑ": {"at 7° from the normal to the ab plane": 0.4, "at 12° from a": 2.5, "at 11° from the normal to the ac plane": 2.7}, "electron_density_of_states_mass_mₑ": 0.9, "effective_density_of_conduction_states_at_300_K_per_cm3": 2.1e+19, "conduction_bottom_at": "Γ", "distance_to_the_next_conduction_band_of_its_spin_eV": 1.2, "distance_to_the_conduction_bottom_of_the_other_spin_eV": 0.05, "hole_mass_mₑ": 2.0, "hole_masses_by_direction_mₑ": {"at 8° from c": 1.3, "at 19° from the normal to the bc plane": 1.8, "at 22° from b": 9.3}, "hole_density_of_states_mass_mₑ": 1.8, "effective_density_of_valence_states_at_300_K_per_cm3": 6.1e+19, "valence_top_at": "zone-boundary point k = (0.5, 0, 0)", "distance_to_the_next_valence_band_of_its_spin_eV": 0.29, "distance_to_the_valence_top_of_the_other_spin_eV": 0.18}, "ground_state": {"method": "r²SCAN+U", "program": "dft", "energy_above_hull_meV_per_atom": 30, "magnetic_order": "ferromagnetic", "kind_of_order_is_decided_in_this_method": false}, "notes_on_the_results": {"notes": ["The remaining notes are on the crystal's structure and ground state.", "The crystal's relaxation moved far from the starting structure.", "The magnetic order is undecided, since the lowest states are too close to rank with confidence.", "The gap depends on the order: in r²SCAN+U and on the same k-points, another state, with opposed spins and no net moment, has a gap that is 0.10 eV wider."]}, "run_times": {"this_property": ["r²SCAN+U single point with band energies, 5 runs (12 atoms, 216 k-points, spin-polarised): from 29 s (bands at 136 k-points) to 62 s (bands at 320 k-points) on 16 vCPUs (Intel Xeon), summing to 3.9 min.", "BoltzTraP2, band interpolation and Boltzmann transport (12 atoms, 6 bands, 661 irreducible k-points): 8 s on 4 vCPUs (AMD EPYC).", "Together these used 63 vCPU-minutes."]}}